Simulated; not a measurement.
{"formula": "Ba3In4Bi4", "space_group": "Immm", "property": "relaxed structure and formation energy", "method": {"name": "r²SCAN+rVV10", "program": "our DFT code"}, "notes": ["A learned potential took the relaxation's first steps, and DFT finished it. No distortion of lower symmetry was looked for, except any that an order of spins or orbitals brings, so the crystal may be unstable against one.", "The values with spin–orbit coupling rest on a further run, with no atom moved. All the others leave it out. In our tests on six compounds, our DFT code and VASP differed by 0.01 eV per atom on average in the coupling's effect on the formation energy.", "The hull is built from a list of measured and predicted phases of these elements, in the same method. Most of those were relaxed by a learned potential and then loosely by DFT, which in a few left the potential's cell as it was.", "Without spin–orbit coupling, which lowers free atoms of Tl, Pb, Bi and Po, the cohesive energy is too high.", "The states at the Fermi level are averaged over about 0.1 eV.", "A label such as Ba1 counts that element's sites, in the structure's order.", "The formation energy is relative to bcc Ba, fcc In and rhombohedral Bi.", "Our list of phases has no other structure of this formula, so none was compared."], "values": {"formation_energy_eV_per_atom": -0.651, "energy_above_hull_meV_per_atom": 37, "cohesive_energy_eV_per_atom": 3.15, "band_gap_eV": 0.0, "states_at_fermi_level_per_eV_per_atom": 0.25, "unenhanced_sommerfeld_coefficient_mJ_per_K2_per_mol_of_atoms": 0.58, "density_g_per_cm3": 7.35, "volume_Å3_per_atom": 35.07, "magnetic_order": "none", "formation_energy_with_spin_orbit_eV_per_atom": -0.641, "band_gap_with_spin_orbit_eV": 0.0, "states_at_fermi_level_with_spin_orbit_per_eV_per_atom": 0.26, "dimensions_of_bonding": 3, "is_polar": false, "nearest_neighbours_Å": {"In–Bi": 3.06, "Ba–Bi": 3.61}, "neighbours": {"Ba1": "6 Bi (2 at 3.61 and 4 at 3.63 Å) [octahedron, angles 82 to 98°]", "Ba2": "6 Bi (2 at 3.64 and 4 at 3.73 Å), 1 Ba at 3.75 Å and 6 In (4 at 3.91 and 2 at 3.94 Å)", "In": "4 Bi (1 at 3.06, 2 at 3.19 and 1 at 3.33 Å), 2 In at 3.43 Å and 3 Ba (2 at 3.91 and 1 at 3.94 Å)", "Bi1": "2 In at 3.06 Å (153° apart) and 6 Ba (2 at 3.63 and 4 at 3.73 Å)", "Bi2": "6 In (4 at 3.19 and 2 at 3.33 Å) and 3 Ba (1 at 3.61 and 2 at 3.64 Å)"}, "lowest_mixture_of_other_formulas": [{"formula": "BaIn2Bi2", "space_group": "P2_1/m", "share_of_atoms": 0.455, "formation_energy_eV_per_atom": -0.538, "structure_is_by_analogy": true}, {"formula": "Ba5In2Bi6", "space_group": "Pbam", "share_of_atoms": 0.394, "formation_energy_eV_per_atom": -0.927, "structure_is_by_analogy": true}, {"formula": "BaIn4", "space_group": "I4/mmm", "share_of_atoms": 0.151, "formation_energy_eV_per_atom": -0.516, "structure_is_from": "the Materials Project"}], "energy_above_that_mixture_meV_per_atom": 37}, "structure": {"cell": {"a": 4.775, "b": 9.809, "c": 16.473}, "sites": [["Ba", "2a", 0, 0, 0], ["Ba", "4j", 0.5, 0, 0.386], ["In", "8l", 0, 0.295, 0.3197], ["Bi", "4h", 0, 0.2216, 0.5], ["Bi", "4i", 0, 0, 0.219]], "relaxed_in": "r²SCAN+rVV10", "before_relaxation": {"source": "a calculated one from the Alexandria database", "space_group": "Immm", "cell": {"a": 4.877, "b": 9.871, "c": 16.791}, "sites": [["Ba", "2a", 0, 0, 0], ["Ba", "4j", 0.5, 0, 0.3849], ["In", "8l", 0, 0.2971, 0.3209], ["Bi", "4h", 0, 0.2196, 0.5], ["Bi", "4i", 0, 0, 0.2196]]}}, "notes_on_the_results": {"notes": ["The relaxed crystal is itself among the listed phases, one from Alexandria.", "No moments survive from a start with parallel spins.", "Its electrons could fill whole bands, but these overlap the next by at least 1.09 eV."], "on_the_method": {"known_error": "On compounds with a large volume per atom in our tests, it missed measured formation enthalpies by 0.06 eV per atom and volumes by 1.7% on average. Its competing phases and elements may have used any of our builds. Put on one zero, their energies agreed within 0.13 meV per atom in nine of ten, but about one magnetic run in fifty ended in another state."}}, "run_times": {"relaxation_and_ground_state": ["The learned potential PET-MAD, first guess at the structure, which DFT may not use (11 atoms): 12 s on 4 vCPUs (Intel Xeon).", "Our DFT code, r²SCAN+rVV10 single point, 3 runs (11 atoms): from 18 s (96 k-points, light settings) to 25 s (96 k-points, spin-polarised, light settings) on 4 vCPUs (Intel Xeon), summing to 63 s.", "Our DFT code, r²SCAN+rVV10 relaxation (11 atoms, 120 k-points, 6 steps): 49 s on 4 vCPUs (Intel Xeon 6975P-C).", "Our DFT code, r²SCAN+rVV10 relaxation (11 atoms, 225 k-points, 5 steps): 16 s on 16 vCPUs (AMD EPYC).", "Our DFT code, r²SCAN+rVV10 single point with band energies (11 atoms, 135 k-points, bands at 116 k-points): 17 s on 16 vCPUs (Intel Xeon).", "Our DFT code, r²SCAN+rVV10 single point with density of states (11 atoms, 48 k-points, 384-point k-mesh for the density of states): 31 s on 4 vCPUs (Intel Xeon 6975P-C).", "Our DFT code, r²SCAN+rVV10+SOC single point with density of states (11 atoms, 48 k-points, 384-point k-mesh for the density of states): 30 s on 16 vCPUs (Intel Xeon).", "Together these used 27 vCPU-minutes."]}}